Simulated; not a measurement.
{"formula": "V4MnIr5", "space_group": "P4/mmm", "property": "Mössbauer parameters", "of": {"nucleus": "193Ir"}, "method": {"name": "r²SCAN", "program": "our DFT code", "known_error": "In our tests its isomer shifts missed 7 measured ones by 0.12 mm/s on average, of a range of 2.5, but none was in an alloy."}, "notes": ["The parameters are for atoms at rest. They are calculated with harder PAW data than usual. Velocities are for the γ ray of 73 keV. The splitting has the sign of eQVzz, for the ground level's tabulated quadrupole moment Q of +751 mb (Stone, IAEA, INDC(NDS)-0833, 2021). A site's number counts its element's sites in the structure's order.", "The hyperfine field rests on the calculated magnetic order, leaves out its orbital and dipolar parts, which can be as large, and isn't given as a value. It has hardly been tested at this nucleus, and may be several times off.", "The isomer shift is against Ir metal, from the density at the nucleus by a straight line that is fitted to the measured shifts of 7 sites. So few sites make the known error itself unsure, and five of them are complex ions, which we calculated in salts of our own choice. We have compared this nucleus's splitting with measurement in only one oxide, where they agreed.", "Spin–orbit coupling is left out, which can move the gradients at and beside Ir. In our tests it moved some heavy elements' by next to nothing, and Bi's in Bi₂Se₃ by over half.", "The gradients are those of the magnetic state, whose order, uneven filling of the orbitals or slight distortion can give a site a gradient or an asymmetry that the structure's symmetry forbids.", "In our repeats, our DFT code's and VASP's largest splittings of this nucleus differed by over a quarter in 8 of 34 crystals.", "The remaining notes are on the crystal's structure and ground state.", "r²SCAN can give a metal moments that are too large, or that the real one lacks, and can choose the wrong order."], "values": {"sites": {"Ir1": {"isomer_shift_mm_per_s": 1.33, "contact_hyperfine_field_T": null}, "Ir2": {"isomer_shift_mm_per_s": 1.09, "contact_hyperfine_field_T": null}, "Ir3": {"isomer_shift_mm_per_s": 1.32, "contact_hyperfine_field_T": null}}, "mean_isomer_shift_mm_per_s": 1.23}, "structure": {"cell": {"a": 2.754, "c": 18.062}, "sites": [["V", "2g", 0, 0, 0.1995], ["V", "2g", 0, 0, 0.3999], ["Mn", "1a", 0, 0, 0], ["Ir", "1d", 0.5, 0.5, 0.5], ["Ir", "2h", 0.5, 0.5, 0.1034], ["Ir", "2h", 0.5, 0.5, 0.3001]], "relaxed_in": "r²SCAN", "starting_structure": "a calculated one from the Alexandria database"}, "ground_state": {"method": "r²SCAN", "program": "our DFT code", "energy_above_hull_meV_per_atom": 40, "magnetic_order": "antiferromagnetic"}, "notes_on_the_results": {"notes": ["At Ir1 the calculation gives a contact hyperfine field of zero.", "At Ir2 the calculation gives a contact hyperfine field of zero.", "At Ir3 the calculation gives a contact hyperfine field of zero.", "By Löwdin's projections, Ir1's d orbitals hold 7.94 electrons, and dxy + dx²−y² − (dxz + dyz)/2 − dz² is −0.03, with z along the axis of Vzz; Ir2's d orbitals hold 8.01 electrons, and dxy + dx²−y² − (dxz + dyz)/2 − dz² is −0.07, with z along the axis of Vzz; Ir3's d orbitals hold 7.95 electrons, and dxy + dx²−y² − (dxz + dyz)/2 − dz² is −0.05, with z along the axis of Vzz. These counts move charge from anions to cations, so they compare only between sites with like neighbours, and to about 0.03 electron. A positive imbalance makes Vzz more positive, but uneven p orbitals, which aren't counted, often outweigh it."]}, "run_times": {"this_property": ["Our DFT code, r²SCAN single point with electric field gradients, 2 runs (20 atoms, spin-polarised, 800 eV cutoff): 2.4 min (324 k-points) and 3.4 min (676 k-points) on 16 vCPUs (AMD EPYC).", "Our DFT code, r²SCAN single point (20 atoms, 400 k-points, spin-polarised): 27 s on 16 vCPUs (AMD EPYC).", "Together these used 99 vCPU-minutes."]}}